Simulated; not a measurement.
{"formula": "Ca2B5O9Cl·H2O", "space_group": "P1", "property": "Seebeck coefficient against doping and temperature", "of": {"carriers": "holes"}, "method": {"name": "Boltzmann equation at a constant relaxation time, on r²SCAN's bands with spin–orbit coupling", "program": "The DFT code and BoltzTraP2 26.3.1", "known_error": "In our only tests with gaps over 1 eV in r²SCAN, on three oxides and TiCoSb, whose gaps reach 2.2 eV, it fell short of all 14 measured coefficients, typically by a third."}, "notes": ["BoltzTraP2 interpolated the bands from 215 k-points that symmetry leaves distinct, and misses further points near the edges by about 1 meV.", "Each mass is that of one parabolic band with as many holes and the same conductivity or Seebeck coefficient.", "While one sign of carrier conducts, the coefficient depends on how the relaxation time changes with energy, and not on its length. The second set of values has scattering in proportion to the density of states, which in doped crystals missed measurements by more, nearly always falling short, and sometimes had the wrong sign.", "The highest power factor is sought among the dopings of 10¹⁷ to 10²¹ per cm³ that give the coefficient the carriers' own sign, and leave the Fermi level within 0.5 eV of the gap.", "Doping only moves the Fermi level in the static crystal's bands, which is crude at 10²¹ per cm³. Phonon drag and polarons are left out, and whether the crystal can be so doped or so heated isn't calculated.", "The remaining notes are on the crystal's structure and ground state.", "The gap in r²SCAN is typically 20 to 30% too narrow, by our tests."], "caution": "Some of these results are doubtful; see the notes after them.", "structure": {"cell": {"a": 6.272, "b": 6.464, "c": 6.563, "alpha": 74.04, "beta": 61.78, "gamma": 61.38}, "sites": [["Ca", "1a", 0, 0, 0], ["Ca", "1a", 0.1036, 0.5505, 0.5541], ["H", "1a", 0.6847, 0.5184, 1.0169], ["H", "1a", 0.9235, 0.4782, 0.0678], ["B", "1a", 0.0353, 0.0987, 0.5284], ["B", "1a", 0.3916, 0.997, 0.1326], ["B", "1a", 0.5037, 0.8779, 0.463], ["B", "1a", 0.6225, 0.4296, 0.5481], ["B", "1a", 0.6338, 0.0219, 0.6832], ["O", "1a", 0.1344, 0.0335, 0.2903], ["O", "1a", 0.2446, 0.0572, 0.5883], ["O", "1a", 0.4299, 0.9968, 0.9114], ["O", "1a", 0.469, 0.6551, 0.4997], ["O", "1a", 0.5208, 0.2694, 0.5897], ["O", "1a", 0.5857, 0.9441, 0.205], ["O", "1a", 0.7011, 0.8544, 0.5295], ["O", "1a", 0.8682, 0.3576, 0.5415], ["O", "1a", 0.8796, 0.969, 0.7006], ["O", "1a", 0.8769, 0.4339, 0.9694], ["Cl", "1a", 0.2901, 0.5296, 0.0806]], "relaxed_in": "r²SCAN", "starting_structure": "a measured one from the Crystallography Open Database"}, "values": {"net_doping_per_cm3": [1e+18, 1e+19, 1e+20, 1e+21], "seebeck_coefficient_microvolt_per_K": {"300 K": [737, 538, 340, 142], "600 K": [777, 578, 379, 177], "900 K": [795, 596, 398, 195]}, "seebeck_coefficient_with_scattering_by_density_of_states_microvolt_per_K": {"300 K": [720, 521, 323, 126], "600 K": [762, 563, 364, 162], "900 K": [782, 584, 385, 183]}, "seebeck_coefficient_by_axis_microvolt_per_K": {"best conducting": {"300 K": [735, 536, 338, 141], "600 K": [775, 577, 378, 176], "900 K": [791, 593, 394, 191]}, "second": {"300 K": [738, 540, 341, 141], "600 K": [771, 573, 374, 169], "900 K": [788, 589, 390, 187]}, "third": {"300 K": [842, 645, 448, 258], "600 K": [892, 694, 494, 290], "900 K": [913, 715, 516, 314]}}, "conductivity_over_relaxation_time_1e18_per_ohm_m_s": {"300 K": [0.0057, 0.057, 0.57, 5.3], "600 K": [0.0044, 0.044, 0.43, 4.0], "900 K": [0.0032, 0.032, 0.32, 2.9]}, "conductivity_over_relaxation_time_by_axis_1e18_per_ohm_m_s": {"best conducting": {"300 K": [0.013, 0.13, 1.3, 12], "600 K": [0.0099, 0.099, 0.98, 9.0], "900 K": [0.0073, 0.072, 0.72, 6.6]}, "second": {"300 K": [0.0039, 0.039, 0.39, 3.7], "600 K": [0.003, 0.03, 0.29, 2.7], "900 K": [0.0021, 0.021, 0.21, 1.9]}, "third": {"300 K": [0.00014, 0.0014, 0.014, 0.18], "600 K": [0.00026, 0.0026, 0.027, 0.3], "900 K": [0.00034, 0.0034, 0.034, 0.36]}}, "fermi_level_below_the_valence_band_top_eV": {"300 K": [-0.17, -0.11, -0.05, 0.03], "600 K": [-0.38, -0.26, -0.14, -0.01], "900 K": [-0.61, -0.43, -0.25, -0.06]}, "conductivity_mass_in_electron_masses": {"300 K": [4.9, 4.9, 5.0, 5.3], "600 K": [6.5, 6.5, 6.5, 7.1], "900 K": [8.7, 8.7, 8.8, 9.6]}, "seebeck_mass_in_electron_masses": {"300 K": [6.6, 6.6, 6.5, 5.7], "600 K": [4.5, 4.5, 4.4, 3.9], "900 K": [3.4, 3.4, 3.4, 3.1]}, "highest_power_factor_over_relaxation_time_1e10_W_per_m_K2_s": {"300 K": 11, "600 K": 13, "900 K": 11}, "doping_at_that_power_factor_per_cm3": {"300 K": 7e+20, "600 K": 8e+20, "900 K": 9e+20}, "seebeck_coefficient_at_that_power_factor_microvolt_per_K": {"300 K": 178, "600 K": 194, "900 K": 202}, "gap_of_these_bands_eV": 5.8}, "ground_state": {"method": "r²SCAN", "program": "dft", "energy_above_hull_meV_per_atom": 0, "magnetic_order": "none"}, "notes_on_the_results": {"notes": ["The bands have a gap of 5.80 eV, against a gap of 5.80 eV without spin–orbit coupling.", "Within 0.3 eV of their top, the valence bands have maxima at the zone-boundary point k = (0.5, 0.5, 0.5) (one valley) and at the zone-boundary point k = (0.5, 0.5, 0) (one valley, 0.25 eV lower). Here k is in the reciprocal axes of the conventional cell. Valleys with a barrier of under 15 meV between them count as one.", "The values without an axis are for grains of all orientations side by side. In so low a symmetry the axes are the conductivity's principal ones, which are found anew at each doping and temperature. It can conduct under 5% as well along the third as it does at best, so the coefficient there is of little use."]}, "run_times": {"this_property": ["r²SCAN+SOC single point with band energies, 3 runs (20 atoms, 4×4×4 k-mesh): from 22 s (bands at 32 k-points) to 43 s (bands at 112 k-points) on 16 vCPUs (AMD EPYC), summing to 1.7 min.", "BoltzTraP2, band interpolation and Boltzmann transport (20 atoms, 22 bands, 215 irreducible k-points): 17 s on 4 vCPUs (AMD EPYC).", "BoltzTraP2, band interpolation and search for valleys (20 atoms, 22 bands, 215 irreducible k-points): 6 s on 4 vCPUs (AMD EPYC).", "Together these used 28 vCPU-minutes."]}}